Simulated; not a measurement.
{"formula": "Y2CrZnC", "space_group": "P4/mmm", "property": "electric field gradients and quadrupole couplings", "method": {"name": "r²SCAN", "program": "dft", "known_error": "In our tests on 74 crystals, none a known magnet or with a U, 83 quadrupole couplings lay typically 10% from the measured ones, but small ones can be far off, and in four salts with nearly degenerate d orbitals Fe's Mössbauer splittings were mostly 1.6 to 3 times too large."}, "notes": ["The gradients are for atoms at rest. Vzz is the tensor's principal value of largest size. A coupling is the size of eQVzz/h, for the isotope's tabulated quadrupole moment Q (Stone, IAEA, INDC(NDS)-0833, 2021).", "The gradients are those of the magnetic state, whose order, uneven filling of the orbitals or slight distortion can give a site a gradient or an asymmetry that the structure's symmetry forbids. Where it makes a site's atoms differ, the largest is given. An NQR line leaves out the hyperfine field of that order, which would split it.", "The remaining notes are on the crystal's structure and ground state.", "r²SCAN puts the magnetic metals Cr, Fe and Co too low in energy beside many of their compounds, so one that has been made can seem unstable, most of all where that element is among its competing phases.", "r²SCAN can give a metal moments that are too large, or that the real one lacks, and can choose the wrong order."], "caution": "Some of these results are doubtful; see the notes after them.", "structure": {"cell": {"a": 4.991, "c": 3.889}, "sites": [["Y", "2e", 0, 0.5, 0.5], ["Cr", "1a", 0, 0, 0], ["Zn", "1c", 0.5, 0.5, 0], ["C", "1b", 0, 0, 0.5]], "relaxed_in": "r²SCAN", "starting_structure": "a calculated one from the Alexandria database"}, "values": {"sites": {"Y": {"Vzz_1e21_V_per_m2": -14.2, "asymmetry": 0.32}, "Cr": {"Vzz_1e21_V_per_m2": -15.7, "asymmetry": 0.0, "isotope": "53Cr", "quadrupole_coupling_size_MHz": 56.9, "highest_NQR_line_MHz": 28.4}, "Zn": {"Vzz_1e21_V_per_m2": -0.61, "asymmetry": 0.0, "Vzz_axis": "along c", "isotope": "67Zn", "quadrupole_coupling_size_MHz": 1.8, "highest_NQR_line_MHz": 0.539}, "C": {"Vzz_1e21_V_per_m2": -2.7, "asymmetry": 0.0}}}, "ground_state": {"method": "r²SCAN", "program": "dft", "energy_above_hull_meV_per_atom": 18, "magnetic_order": "ferromagnetic"}, "notes_on_the_results": {"notes": ["At Zn, a coarser mesh of k-points changes the gradient by 6%.", "At Y, Cr and C, a coarser mesh of k-points may change the gradient by up to a quarter, or by 0.04 × 10²¹ V/m² where it is small."]}, "run_times": {"this_property": ["r²SCAN single point with electric field gradients (5 atoms, 4,032 k-points, spin-polarised): 31 s on 16 vCPUs (AMD EPYC).", "r²SCAN single point with electric field gradients (5 atoms, 1,782 k-points, spin-polarised): 58 s on 4 vCPUs (AMD EPYC).", "Together these used 12 vCPU-minutes."]}}